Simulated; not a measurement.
{"formula": "SrCaPd", "space_group": "P2_1/c", "property": "Bader charges", "method": {"name": "r²SCAN, with Bader's analysis of the density", "program": "our DFT code", "known_error": "In our tests on over 100 crystals, our DFT code's and VASP's mean charges of an element differed by 0.01 e in the median, and by about 0.3 e at most, in perchlorates, where our DFT code's match a calculation with all the electrons."}, "notes": ["A Bader charge is not an oxidation state: in a salt it's usually smaller, and in an alloy it also counts how the atoms share the space.", "Our own script averages the atoms' charges, and gives any maximum of the density on a bond between two like atoms of a non-metal or metalloid to those atoms.", "Electrons between the atoms, as in an electride, count as an atom's unless the density has a maximum there."], "caution": "The crystal's structure or ground state is in some doubt; see the notes after the results.", "structure": {"cell": {"a": 7.544, "b": 6.649, "c": 8.019, "beta": 108.66}, "sites": [["Sr", "4e", 0.1228, 0.1445, 0.3492], ["Ca", "4e", 0.419, 0.6623, 0.31], ["Pd", "4e", 0.1835, 0.5765, 0.5284]], "relaxed_in": "r²SCAN", "starting_structure": "a calculated one from the Alexandria database"}, "values": {"mean_charges_e": {"Sr": 1.17, "Ca": 1.03, "Pd": -2.2}, "mean_basin_volumes_Å3": {"Sr": 24.7, "Ca": 22.8, "Pd": 47.8}}, "ground_state": {"method": "r²SCAN", "program": "our DFT code", "energy_above_hull_meV_per_atom": 25, "magnetic_order": "none"}, "notes_on_the_results": {"notes": ["The remaining notes are on the crystal's structure and ground state.", "Learned potentials relaxed some other structures of this formula and put them higher, and DFT didn't calculate them, so one may still be lower."]}, "run_times": {"this_property": ["Our DFT code, r²SCAN single point with Bader charges (12 atoms, 240 k-points): 16 s on 16 vCPUs (AMD EPYC)."]}}